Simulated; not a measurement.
{"formula": "TiV2S6", "space_group": "C2/m", "property": "orbital make-up of the electronic states", "method": {"name": "r²SCAN+rVV10, with Löwdin's projections of the states", "program": "our DFT code", "known_error": "In our tests on 61 crystals, our DFT code and VASP agreed within 0.05 eV on a centre and 1 point on a share nine times in ten, but another choice of orbitals often changes a share by 10 to 60% of itself, and typically moves a centre by 0.1 eV, or by 0.3 for an early metal's d and 0.7 for a metal's p."}, "notes": ["Our DFT code projects the states on free atoms' orbitals, made orthogonal by Löwdin's method, and our own script averages over energy, so counts and shares are approximate.", "A shell's centre is the mean energy of the middle 80% of its filled states, over all its element's atoms, and its marks are the means around their 10% and 90% points. Its count includes its share of the bonds, so a formally empty shell has one too.", "Energies are from the Fermi level, and states are counted down to −17 eV. A shell may have gaps between its marks, so its centre is a mean and needn't be a level. Weight in a distant band can pull a mark far out, and the centre too.", "Densities of states are of both spins, and are converged to about 5%, except beside narrow peaks and in dips. Those at the Fermi level are averaged over about 0.1 eV, so beside a steep edge they take in its tail.", "The rest of the states lies in shells that aren't named, such as most elements' outer s, or in no orbital, as between the atoms. Most metals' empty p shells aren't projected on, so their neighbours' counts and shares take in part of that weight.", "The remaining notes are on the crystal's structure and ground state.", "Without a U, r²SCAN+rVV10 can turn an insulating sulfide or selenide with moments into a metal, as r²SCAN did GaV₄S₈ in our tests, though most such metals had no gap in HSE06 either.", "r²SCAN+rVV10 can give a metal moments that are too large, or that the real one lacks, and can choose the wrong order."], "caution": "The crystal's structure or ground state is in some doubt; see the notes after the results.", "values": {"filled_shells": {"Ti 3d": {"electrons_per_atom": 2.7, "centre_eV": null, "lower_mark_eV": null, "upper_mark_eV": -1.3}, "V 3d": {"electrons_per_atom": 3.7, "centre_eV": -2.77, "lower_mark_eV": null, "upper_mark_eV": -0.4}, "S 3p": {"electrons_per_atom": 4.5, "centre_eV": -3.16, "lower_mark_eV": -5.0, "upper_mark_eV": -1.3}}, "states_at_the_fermi_level_per_eV_per_atom": 0.24, "mean_states_per_eV_per_atom_in_ranges_from_the_fermi_level": {"−1.5 to 0 eV": 0.44, "−0.3 to 0 eV": 0.3, "0 to 0.3 eV": 0.25, "0 to 1.5 eV": 0.58}, "shares_at_the_fermi_level_percent": {"V 3d": 51, "S 3p": 37, "Ti 3d": 9, "the rest": 3}, "states_at_the_fermi_level_per_eV_per_atom_of_its_element": {"Ti 3d": 0.19, "V 3d": 0.55, "S 3p": 0.14}}, "structure": {"cell": {"a": 15.317, "b": 3.283, "c": 7.055, "beta": 108.88}, "sites": [["Ti", "2a", 0, 0, 0], ["V", "4i", 0.327, 0, 0.6584], ["S", "4i", 0.1665, 0, 0.0954], ["S", "4i", 0.168, 0, 0.5798], ["S", "4i", 0.4944, 0, 0.7501]], "relaxed_in": "r²SCAN+rVV10", "starting_structure": "a calculated one from the Alexandria database"}, "ground_state": {"method": "r²SCAN+rVV10", "program": "our DFT code", "energy_above_hull_meV_per_atom": 38, "magnetic_order": "ferromagnetic", "kind_of_order_is_decided_in_this_method": false}, "notes_on_the_results": {"notes": ["Part of Ti 3d lies far down, among the s bands, which pull its lower mark down to −8.4 eV, and can pull its centre too, which comes out at −3.24 eV, so neither is given as a value.", "Part of V 3d lies far down, among the s bands, which pull its lower mark down to −6.6 eV, so that isn't given as a value.", "Within 1.5 eV of the Fermi level the density of states, per eV and atom and averaged over about 0.1 eV, is highest (0.88) at +0.90 eV. Within 1.5 eV of the Fermi level it is lowest (0.23) at +0.05 eV.", "The remaining notes are on the crystal's structure and ground state.", "The magnetic order is undecided, since the lowest states are too close to rank with confidence."]}, "run_times": {"this_property": ["Our DFT code, r²SCAN+rVV10 single point with density of states (9 atoms, 726 k-points, 4,000-point k-mesh for the density of states, spin-polarised): 2.1 min on 16 vCPUs (AMD EPYC)."]}}